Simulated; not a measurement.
{"series": "Core levels after adsorption of ammonia and the primary amines, RNH2, on bare anatase TiO₂(101)", "what_changes": "the group R", "about": "These values are gathered from the members' own records, and the series may have further members that aren't given here. A pair of members is compared in the methods that have both. The methods disagree on it if two put it in opposite orders, each by more than any stated margin, and it's otherwise too close to tell if one is within that margin. Signs are counted likewise. A percentage is null where the mean size is within the margin. Agreement between methods doesn't show that they're right.", "quantities": [{"quantity": "N 1s binding energy from the clean face's vacuum level, in eV", "methods_and_checks": ["Plane-wave PAW DFT in VASP 6.6.1, as the difference of total energies with and without a core hole, corrected on a surface for the hole's periodic images. Each functional takes the same structure, which r²SCAN+rVV10 in our DFT code relaxed, mostly from a learned potential's proposal. Each element's binding energies are tied to one measured line, so the functionals' agreement on their size shows little, and it's their changes between members that test them. The runs have a frozen core, and on our test molecules r²SCAN's 2p shifts of Al, Si, P and S were on average 6 to 7% larger than all-electron PySCF's, by up to 0.6 eV, and some metals' were off by as large a share or more. A small shift whose initial- and final-state parts nearly cancel can be off by a larger one. A member with unlike atoms of an element gives the sort that its note names. Unless the quantity names an element, that atom can be of another element from one member to the next, as the one that binds comes first. Outside metals each face has its own zero, its vacuum level, so a change of binding energy between faces includes that of their potentials, and spectra wouldn't show it as it stands. Members can differ in their site and coverage, and their own records have the known errors."], "members": [{"member": "NH3", "note": "1s of N in NH3, bonded to 3 H, and to Ti of the surface", "r²SCAN": 405.88, "HSE06": 405.96, "PBEsol": 405.77}, {"member": "aniline", "note": "1s of N in aniline, bonded to 2 H and C, and to Ti of the surface", "r²SCAN": 405.68, "HSE06": 405.78, "PBEsol": 405.62}], "agreement": {"margin": 0.1, "all methods": {"on_each_member's_sign": {"agree": 2, "disagree": 0}, "on_each_pair's_order": {"agree": 1, "disagree": 0}}, "HSE06 against r²SCAN": {"on_each_member's_sign": {"agree": 2, "disagree": 0}, "on_each_pair's_order": {"agree": 1, "disagree": 0}, "mean_difference": 0.09, "mean_absolute_difference_as_percent_of_the_mean_size": 0.0, "mean_absolute_difference_in_changes_between_members_as_percent_of_their_mean_size": 10.0}, "PBEsol against r²SCAN": {"on_each_member's_sign": {"agree": 2, "disagree": 0}, "on_each_pair's_order": {"agree": 1, "disagree": 0}, "mean_difference": -0.085, "mean_absolute_difference_as_percent_of_the_mean_size": 0.0, "mean_absolute_difference_in_changes_between_members_as_percent_of_their_mean_size": 25.0}}}, {"quantity": "shift of the named atom's line from the free molecule's, in eV", "methods_and_checks": ["Plane-wave PAW DFT in VASP 6.6.1, as the difference of total energies with and without a core hole, corrected on a surface for the hole's periodic images. Each functional takes the same structure, which r²SCAN+rVV10 in our DFT code relaxed, mostly from a learned potential's proposal. Each element's binding energies are tied to one measured line, so the functionals' agreement on their size shows little, and it's their changes between members that test them. The runs have a frozen core, and on our test molecules r²SCAN's 2p shifts of Al, Si, P and S were on average 6 to 7% larger than all-electron PySCF's, by up to 0.6 eV, and some metals' were off by as large a share or more. A small shift whose initial- and final-state parts nearly cancel can be off by a larger one. A member with unlike atoms of an element gives the sort that its note names. Unless the quantity names an element, that atom can be of another element from one member to the next, as the one that binds comes first. Outside metals each face has its own zero, its vacuum level, so a change of binding energy between faces includes that of their potentials, and spectra wouldn't show it as it stands. Members can differ in their site and coverage, and their own records have the known errors."], "members": [{"member": "NH3", "note": "1s of N in NH3, bonded to 3 H, and to Ti of the surface; counted from free NH3's N bonded to 3 H", "r²SCAN": 0.36, "HSE06": 0.44, "PBEsol": 0.25}, {"member": "aniline", "note": "1s of N in aniline, bonded to 2 H and C, and to Ti of the surface; counted from free aniline's N bonded to 2 H and C", "r²SCAN": 0.4, "HSE06": 0.51, "PBEsol": 0.31}], "agreement": {"margin": 0.1, "all methods": {"on_each_member's_sign": {"agree": 2, "disagree": 0}, "on_each_pair's_order": {"agree": 0, "disagree": 0, "too_close_to_tell": 1}}, "HSE06 against r²SCAN": {"on_each_member's_sign": {"agree": 2, "disagree": 0}, "on_each_pair's_order": {"agree": 0, "disagree": 0, "too_close_to_tell": 1}, "mean_difference": 0.095, "mean_absolute_difference_as_percent_of_the_mean_size": 25.0, "mean_absolute_difference_in_changes_between_members_as_percent_of_their_mean_size": null}, "PBEsol against r²SCAN": {"on_each_member's_sign": {"agree": 2, "disagree": 0}, "on_each_pair's_order": {"agree": 0, "disagree": 0, "too_close_to_tell": 1}, "mean_difference": -0.1, "mean_absolute_difference_as_percent_of_the_mean_size": 26.3, "mean_absolute_difference_in_changes_between_members_as_percent_of_their_mean_size": null}}}, {"quantity": "shift from the substrate's own line, of a surface atom that the species has changed, in eV", "methods_and_checks": ["Plane-wave PAW DFT in VASP 6.6.1, as the difference of total energies with and without a core hole, corrected on a surface for the hole's periodic images. Each functional takes the same structure, which r²SCAN+rVV10 in our DFT code relaxed, mostly from a learned potential's proposal. Each element's binding energies are tied to one measured line, so the functionals' agreement on their size shows little, and it's their changes between members that test them. The runs have a frozen core, and on our test molecules r²SCAN's 2p shifts of Al, Si, P and S were on average 6 to 7% larger than all-electron PySCF's, by up to 0.6 eV, and some metals' were off by as large a share or more. A small shift whose initial- and final-state parts nearly cancel can be off by a larger one. A member with unlike atoms of an element gives the sort that its note names. Unless the quantity names an element, that atom can be of another element from one member to the next, as the one that binds comes first. Outside metals each face has its own zero, its vacuum level, so a change of binding energy between faces includes that of their potentials, and spectra wouldn't show it as it stands. Members can differ in their site and coverage, and their own records have the known errors."], "members": [{"member": "NH3", "note": "2p3/2 of surface Ti bonded to 5 O, and to N of the species", "r²SCAN": 0.03, "HSE06": -0.01, "PBEsol": 0.03}, {"member": "aniline", "note": "2p3/2 of surface Ti bonded to 5 O, and to N of the species; its own record has a doubt. Its energy was slow to settle, probably as electrons drifted into a level that the hole pulls down, so every functional's value may include some or all of that transfer.", "HSE06": -0.21, "PBEsol": -0.13}]}]}